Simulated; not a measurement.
{"formula": "Ti5Ta4Nb", "space_group": "C2/m", "property": "relaxed structure and formation energy", "method": {"name": "r²SCAN", "program": "dft", "known_error": "On alloys and other crystals with few anions or none in our tests, it missed measured formation enthalpies by 0.05 eV per atom and volumes by 1.5% on average. Its competing phases and elements may have used any of our builds. Put on one zero, their energies agreed within 0.13 meV per atom in nine of ten, but about one magnetic run in fifty ended in another state."}, "notes": ["The values with spin–orbit coupling rest on a further run, with no atom moved and the spins started along c. All the others leave it out.", "The hull is built from a list of measured and predicted phases of these elements, in the same method. Most of those were relaxed by a learned potential and then loosely by DFT, which in a few left the potential's cell as it was.", "In our tests the cohesive energies of 22 transition metals missed by 0.4 eV per atom on average, and a compound carries its elements' errors in proportion.", "The states at the Fermi level are averaged over about 0.1 eV.", "A label such as Ti1 counts that element's sites, in the structure's order.", "The formation energy is relative to ω-Ti (lower in r²SCAN than its usual form), bcc Ta and bcc Nb.", "Our list of phases has no other structure of this formula, so none was compared.", "r²SCAN can give a metal moments that are too large, or that the real one lacks, and can choose the wrong order."], "caution": "Some of these results are doubtful; see the notes after them.", "values": {"formation_energy_eV_per_atom": 0.07, "energy_above_hull_meV_per_atom": 74, "cohesive_energy_eV_per_atom": 6.1, "band_gap_eV": 0.0, "states_at_fermi_level_per_eV_per_atom": 1.42, "unenhanced_sommerfeld_coefficient_mJ_per_K2_per_mol_of_atoms": 3.34, "density_g_per_cm3": 9.91, "volume_Å3_per_atom": 17.69, "magnetic_order": "antiferromagnetic", "kind_of_order_is_decided_in_this_method": true, "net_moment_μB_per_formula_unit": 0.0, "formation_energy_with_spin_orbit_eV_per_atom": 0.066, "band_gap_with_spin_orbit_eV": 0.0, "states_at_fermi_level_with_spin_orbit_per_eV_per_atom": 1.41, "dimensions_of_bonding": 3, "is_polar": false, "nearest_neighbours_Å": {"Ta–Nb": 2.78, "Ta–Ta": 2.81, "Ti–Ti": 2.81, "Ti–Nb": 2.84, "Ti–Ta": 2.85}, "neighbours": {"Ti1": "4 Ta at 2.86 Å, 8 Ti (4 at 2.90, 2 at 3.19 and 2 at 3.30 Å) and 2 Nb at 3.29 Å", "Ti2": "7 Ti (4 at 2.81 to 2.84 and 3 at 3.19 to 3.30 Å) and 7 Ta at 2.85 to 3.43 Å", "Ti3": "2 Nb at 2.84 Å, 6 Ti (2 at 2.84, 2 at 2.90 and 2 at 3.30 Å) and 6 Ta at 2.87 to 3.42 Å", "Ta1": "6 Ta (2 at 2.81, 2 at 2.82 and 2 at 3.30 Å), 7 Ti at 2.87 to 3.43 Å and 1 Nb at 3.31 Å", "Ta2": "2 Nb at 2.78 Å, 4 Ta (2 at 2.81 and 2 at 3.30 Å) and 8 Ti at 2.85 to 3.42 Å", "Nb": "6 Ta (4 at 2.78 and 2 at 3.31 Å), 6 Ti (4 at 2.84 and 2 at 3.29 Å) and 2 Nb at 3.30 Å"}, "lowest_mixture_of_other_formulas": [{"formula": "Ti", "share_of_atoms": 0.5}, {"formula": "Ta", "space_group": "P-42_1m", "share_of_atoms": 0.333, "formation_energy_eV_per_atom": -0.01, "lies_below_the_elements_reference": true, "structure_is_from": "the Materials Project"}, {"formula": "Ta2Nb3", "space_group": "C2/m", "share_of_atoms": 0.167, "formation_energy_eV_per_atom": -0.005, "structure_is_by_analogy": true}], "energy_above_that_mixture_meV_per_atom": 74}, "structure": {"cell": {"a": 16.562, "b": 3.3, "c": 6.588, "beta": 100.65}, "sites": [["Ti", "2a", 0, 0, 0], ["Ti", "4i", 0.196, 0, 0.084], ["Ti", "4i", 0.3973, 0, 0.6937], ["Ta", "4i", 0.2031, 0, 0.6077], ["Ta", "4i", 0.4027, 0, 0.2155], ["Nb", "2c", 0, 0, 0.5]], "relaxed_in": "r²SCAN", "before_relaxation": {"source": "a calculated one from the Alexandria database", "space_group": "C2/m", "cell": {"a": 16.593, "b": 3.304, "c": 6.576, "beta": 101}, "sites": [["Ti", "2a", 0, 0, 0], ["Ti", "4i", 0.1959, 0, 0.0894], ["Ti", "4i", 0.3986, 0, 0.6899], ["Ta", "4i", 0.2029, 0, 0.6075], ["Ta", "4i", 0.4016, 0, 0.2097], ["Nb", "2c", 0, 0, 0.5]]}}, "notes_on_the_results": {"notes": ["DFT reaches this structure both by itself and after a learned potential has taken the relaxation's first steps. No distortion of lower symmetry was looked for, except any that an order of spins or orbitals brings, so the crystal may be unstable against one.", "In its magnetic order, a distortion strains the crystal by up to 0.3% and shifts atoms by up to 0.02 Å, which is averaged out in the structure that is given."]}, "run_times": {"relaxation_and_ground_state": ["The learned potential PET-MAD, first guess at the structure, which DFT may not use (10 atoms): 15 s on 4 vCPUs (AMD EPYC).", "r²SCAN single point, 4 runs (10 atoms): from 12 s (225 k-points, light settings) to 28 s (60 k-points, spin-polarised) on 4 vCPUs (AMD EPYC), summing to 79 s.", "r²SCAN single point, 26 runs (spin-polarised): from 11 s (10 atoms, 225 k-points, light settings) to 2.3 min (20 atoms, 288 k-points) on 16 vCPUs (AMD EPYC), summing to 16 min.", "r²SCAN relaxation, 10 runs (spin-polarised): from 17 s (10 atoms, 240 k-points, 2 steps) to 2.5 min (20 atoms, 288 k-points, 4 steps) on 16 vCPUs (AMD EPYC), summing to 11 min.", "r²SCAN single point, 9 runs (20 atoms, spin-polarised, light settings): from 71 s (120 k-points) to 2.0 min (135 k-points) on 16 vCPUs (AMD EPYC), summing to 14 min.", "r²SCAN single point with band energies (20 atoms, 288 k-points, bands at 364 k-points, spin-polarised): 2.5 min on 16 vCPUs (AMD EPYC).", "r²SCAN single point with density of states (20 atoms, 60 k-points, 480-point k-mesh for the density of states, spin-polarised): 49 s on 16 vCPUs (AMD EPYC).", "r²SCAN+SOC single point with density of states (20 atoms, 60 k-points, 480-point k-mesh for the density of states): 4.7 min on 16 vCPUs (AMD EPYC).", "Together these used 13 vCPU-hours."]}}